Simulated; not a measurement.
{"formula": "Ti8Pt3Ag", "space_group": "P4/mmm", "property": "electric field gradients and quadrupole couplings", "method": {"name": "r²SCAN", "program": "dft", "known_error": "These runs use's own PAW data, which differ from the ground state's."}, "notes": ["The gradients are for atoms at rest. Vzz is the tensor's principal value of largest size. A coupling is the size of eQVzz/h, for the isotope's tabulated quadrupole moment Q (Stone, IAEA, INDC(NDS)-0833, 2021). A site's number counts its element's sites in the structure's order.", "Spin–orbit coupling is left out, which can move the gradients at and beside Pt. In our tests it moved some heavy elements' by next to nothing, and Bi's in Bi₂Se₃ by over half."], "caution": "Some of these results are doubtful; see the notes after them.", "values": {"sites": {"Ti1": {"Vzz_1e21_V_per_m2": 2.29, "asymmetry": 0.0, "isotope": "49Ti", "quadrupole_coupling_size_MHz": 13.7, "highest_NQR_line_MHz": 2.93}, "Ti2": {"Vzz_1e21_V_per_m2": 1.01, "asymmetry": 0.0, "isotope": "49Ti", "quadrupole_coupling_size_MHz": 6.01, "highest_NQR_line_MHz": 1.29}, "Ti3": {"Vzz_1e21_V_per_m2": 2.16, "asymmetry": 0.0, "isotope": "49Ti", "quadrupole_coupling_size_MHz": 12.9, "highest_NQR_line_MHz": 2.77}, "Ti4": {"Vzz_1e21_V_per_m2": 1.7, "asymmetry": 0.0, "isotope": "49Ti", "quadrupole_coupling_size_MHz": 10.2, "highest_NQR_line_MHz": 2.18}, "Pt1": {"Vzz_1e21_V_per_m2": -23.5, "asymmetry": 0.0, "Vzz_axis": "along c"}, "Pt2": {"Vzz_1e21_V_per_m2": -24.3, "asymmetry": 0.0, "Vzz_axis": "along c"}, "Ag": {"Vzz_1e21_V_per_m2": -7.97, "asymmetry": 0.0}}}, "structure": {"cell": {"a": 3.121, "c": 19.984}, "sites": [["Ti", "2g", 0, 0, 0.1631], ["Ti", "2g", 0, 0, 0.3226], ["Ti", "2h", 0.5, 0.5, 0.0797], ["Ti", "2h", 0.5, 0.5, 0.4082], ["Pt", "1a", 0, 0, 0], ["Pt", "2h", 0.5, 0.5, 0.2429], ["Ag", "1b", 0, 0, 0.5]], "relaxed_in": "r²SCAN", "starting_structure": "a guess, made by putting other elements into a structure that a learned potential had relaxed, and scaling its cell"}, "ground_state": {"method": "r²SCAN", "program": "dft", "energy_above_hull_meV_per_atom": 101, "magnetic_order": "none"}, "notes_on_the_results": {"notes": ["By Löwdin's projections in the DFT code, Pt1's d orbitals hold 8.94 electrons, and dxy + dx²−y² − (dxz + dyz)/2 − dz² is +0.06, with z along the axis of Vzz; Pt2's d orbitals hold 8.94 electrons, and dxy + dx²−y² − (dxz + dyz)/2 − dz² is +0.05, with z along the axis of Vzz. These counts move charge from anions to cations, so they compare only between sites with like neighbours, and to about 0.03 electron. A positive imbalance makes Vzz more positive, but uneven p orbitals, which aren't counted, often outweigh it.", "The gradient at Pt1 and Pt2 is what is left of large parts that cancel.", "At Ti1, Ti2, Ti3, Ti4 and Ag, a coarser mesh of k-points may change the gradient by up to a quarter, or by 0.04 × 10²¹ V/m² where it is small.", "We haven't compared a gradient at Pt1 and Pt2 with measurement, so the known error doesn't cover it."]}, "run_times": {"this_property": ["r²SCAN single point with electric field gradients (12 atoms, 968 k-points): 2.4 min on 4 vCPUs (Intel Xeon).", "r²SCAN single point with electric field gradients on a coarser k-mesh as a check (12 atoms, 484 k-points): 67 s on 4 vCPUs (Intel Xeon).", "r²SCAN single point (12 atoms, 484 k-points): 54 s on 4 vCPUs (Intel Xeon).", "Together these used 18 vCPU-minutes."]}}